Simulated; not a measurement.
{"formula": "Cu2CdSnSe4", "space_group": "I-42m", "property": "relaxed structure and ground state", "method": {"name": "PBEsol", "program": "VASP 6.6.1", "in_general": "The crystal is relaxed with density functional theory in VASP, a plane-wave PAW code, using PBEsol, a GGA functional, with spin. DFT starts from a learned potential's guess (PET-MAD or PET-OMat) where that lies near the starting structure, and from the starting structure too where the guess goes far. A few collinear magnetic orders are tried wherever a moment survives, and the relaxation keeps the starting symmetry unless such an order lowers it. All this is at 0 K, for perfectly ordered crystals, without zero-point energy, spin–orbit coupling, a Hubbard U or long-range dispersion forces. VASP gives the energies, forces and stresses, and our own optimiser moves the atoms and the cell, with the stress corrected for the finite cutoff."}, "values": {"volume_Å3_per_atom": 24.02, "density_g_per_cm3": 5.83, "formation_energy_eV_per_atom": -0.336, "band_gap_eV": 0.0, "magnetic_order": "none"}, "structure": {"cell": {"a": 5.804, "c": 11.407}, "sites": [["Cu", "4d", 0, 0.5, 0.25], ["Cd", "2a", 0, 0, 0], ["Sn", "2b", 0, 0, 0.5], ["Se", "8i", 0.2462, 0.2462, 0.3579]], "relaxed_in": "PBEsol", "starting_structure": "a measured one from the Crystallography Open Database", "before_relaxation": {"space_group": "I-42m", "cell": {"a": 5.834, "c": 11.404}, "sites": [["Cu", "4d", 0, 0.5, 0.25], ["Cd", "2a", 0, 0, 0], ["Sn", "2b", 0, 0, 0.5], ["Se", "8i", 0.2379, 0.2379, 0.3624]]}}, "measured": ["Measured at an unlisted temperature: a = 5.834 Å and c = 11.404 Å (Olekseyuk et al., Journal of Alloys and Compounds 340, 141, 2002; COD 1531985). The relaxed volume is 1.0% smaller. In the measured cell, the relaxed fractional coordinates put every atom within 0.09 Å of its measured place."], "notes_on_the_results": {"notes": ["Relaxed Cu₂CdSnSe₄: space group I-42m, 8 atoms in the primitive cell, 24.02 Å³ per atom, 5.83 g/cm³", "Neighbours: Cu has 4 Se at 2.39 Å [CuSe₄ tetrahedron, angles 105 to 118°]. Cd has 4 Se at 2.64 Å [CdSe₄ tetrahedron, angles 104 to 112°]. Sn has 4 Se at 2.59 Å [SnSe₄ tetrahedron, angles 103 to 113°]. Se has 2 Cu at 2.39 Å, 1 Sn at 2.59 Å and 1 Cd at 2.64 Å.", "Formation energy: −0.336 eV per atom, from fcc Cu (space group Fm-3m), hcp Cd (space group P6_3/mmc), white Sn (space group I4_1/amd; PBEsol puts this form 30 meV per atom lower than grey Sn) and trigonal Se (space group P3_121).", "Magnetism: no moments. No lower state came from starting with parallel spins.", "Band gap (PBEsol): none, or under 0.05 eV, as the valence and conduction bands touch or nearly do. The density of states at the Fermi level, averaged over about 0.1 eV, is under 0.02 per eV per atom."]}, "run_times": {"this_calculation": ["VASP, PBEsol single point, 4 runs (8 atoms): from 26 s (147 k-points, light settings) to 45 s (147 k-points, spin-polarised, light settings) on 16 vCPUs, summing to 2.4 min.", "The learned potential PET-OMat, finite-difference Hessian to precondition DFT's relaxation (8 atoms): 7 s on 4 vCPUs (Intel Xeon).", "VASP, PBEsol relaxation (8 atoms, 5×5×5 k-mesh, 3 steps): 82 s on 16 vCPUs (Intel Xeon).", "VASP, PBEsol single point with band energies (8 atoms, 245 k-points, bands at 272 k-points): 3.1 min on 16 vCPUs (AMD EPYC).", "Together these used 1.8 vCPU-hours."]}}